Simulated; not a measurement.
{"series": "Ions by the loss of Ph from SePhX, in the gas", "what_changes": "the ligand X", "about": "These values are gathered from the members' own records, and the series may have further members that aren't given here. A pair of members is compared in the methods that have both. The methods disagree on it if two put it in opposite orders, each by more than any stated margin, and it's otherwise too close to tell if one is within that margin. Signs are counted likewise. A percentage is null where the mean size is within the margin. Agreement between methods doesn't show that they're right.", "quantities": [{"quantity": "the threshold at 0 K of dissociative attachment, with the electron on what is lost, in eV", "methods_and_checks": ["A threshold is the least energy that an electron has to bring for the parts at rest, with no barrier or resonance calculated, and a negative one means that the step gives out energy. Single points in PySCF, in a triple-zeta basis with diffuse functions (quadruple zeta for CCSD(T)), on ωB97X-D3(BJ) structures, with a shared spin–orbit shift and, unless the value is vertical, zero-point energy. A member may never have been made. Each ion has the lowest form that any start reached. Other isomers weren't searched for, and may lie lower. Thresholds of attachment aren't checked against measurements."], "members": [{"member": "e⁻ + SeHPh → SeH + Ph⁻ (X = H)", "ωB97M-V": 2.01, "PBE0-D3(BJ)": 2.23, "r²SCAN-D4": 2.17, "B2GP-PLYP-D3(BJ)": 2.13, "CCSD(T)": 2.06}, {"member": "e⁻ + SeMePh → SeMe + Ph⁻ (X = Me)", "ωB97M-V": 1.99, "PBE0-D3(BJ)": 2.2, "r²SCAN-D4": 2.13, "B2GP-PLYP-D3(BJ)": 2.12, "CCSD(T)": 2.06}, {"member": "e⁻ + SePh2 → SePh + Ph⁻ (X = Ph)", "ωB97M-V": 1.92, "PBE0-D3(BJ)": 2.09, "r²SCAN-D4": 1.99, "B2GP-PLYP-D3(BJ)": 2.11}, {"member": "e⁻ + SePhCl → SeCl + Ph⁻ (X = Cl)", "ωB97M-V": 1.97, "PBE0-D3(BJ)": 2.15, "r²SCAN-D4": 2.06, "B2GP-PLYP-D3(BJ)": 2.1, "CCSD(T)": 2.02}], "agreement": {"margin": 0.05, "all methods": {"on_each_member's_sign": {"agree": 4, "disagree": 0}, "on_each_pair's_order": {"agree": 0, "disagree": 0, "too_close_to_tell": 6}}, "PBE0-D3(BJ) against ωB97M-V": {"on_each_member's_sign": {"agree": 4, "disagree": 0}, "on_each_pair's_order": {"agree": 2, "disagree": 0, "too_close_to_tell": 4}, "mean_difference": 0.195, "mean_absolute_difference_as_percent_of_the_mean_size": 9.9, "mean_absolute_difference_in_changes_between_members_as_percent_of_their_mean_size": null}, "r²SCAN-D4 against ωB97M-V": {"on_each_member's_sign": {"agree": 4, "disagree": 0}, "on_each_pair's_order": {"agree": 2, "disagree": 0, "too_close_to_tell": 4}, "mean_difference": 0.115, "mean_absolute_difference_as_percent_of_the_mean_size": 5.8, "mean_absolute_difference_in_changes_between_members_as_percent_of_their_mean_size": null}, "B2GP-PLYP-D3(BJ) against ωB97M-V": {"on_each_member's_sign": {"agree": 4, "disagree": 0}, "on_each_pair's_order": {"agree": 0, "disagree": 0, "too_close_to_tell": 6}, "mean_difference": 0.143, "mean_absolute_difference_as_percent_of_the_mean_size": 7.2, "mean_absolute_difference_in_changes_between_members_as_percent_of_their_mean_size": null}, "CCSD(T) against ωB97M-V": {"on_each_member's_sign": {"agree": 3, "disagree": 0}, "on_each_pair's_order": {"agree": 0, "disagree": 0, "too_close_to_tell": 3}, "mean_difference": 0.0567, "mean_absolute_difference_as_percent_of_the_mean_size": 2.8, "mean_absolute_difference_in_changes_between_members_as_percent_of_their_mean_size": null}}}, {"quantity": "the threshold at 0 K of dissociative ionisation, in eV", "methods_and_checks": ["A threshold is the least energy that an electron has to bring for the parts at rest, with no barrier or resonance calculated, and a negative one means that the step gives out energy. Single points in PySCF, in a triple-zeta basis with diffuse functions (quadruple zeta for CCSD(T)), on ωB97X-D3(BJ) structures, with a shared spin–orbit shift and, unless the value is vertical, zero-point energy. A member may never have been made. Each ion has the lowest form that any start reached. Other isomers weren't searched for, and may lie lower. The check that follows covers only the members that are marked as within it. On 16 measured thresholds of dissociative ionisation (of halomethanes, three hydrides and three carbonyls), ωB97M-V is off by a mean of 0.25 eV (2.1%), which passes the limit of 3% that was set beforehand, as do its trends."], "members": [{"member": "e⁻ + SeHPh → SeH⁺ + Ph + 2 e⁻ (X = H)", "ωB97M-V": 12.91, "PBE0-D3(BJ)": 12.93, "r²SCAN-D4": 12.83, "B2GP-PLYP-D3(BJ)": 12.91, "CCSD(T)": 12.93}, {"member": "e⁻ + SeMePh → SeMe⁺ + Ph + 2 e⁻ (X = Me)", "ωB97M-V": 11.96, "PBE0-D3(BJ)": 11.92, "r²SCAN-D4": 11.79, "B2GP-PLYP-D3(BJ)": 11.99, "CCSD(T)": 12.04}, {"member": "e⁻ + SePh2 → SePh⁺ + Ph + 2 e⁻ (X = Ph)", "ωB97M-V": 11.29, "PBE0-D3(BJ)": 11.15, "r²SCAN-D4": 10.95, "B2GP-PLYP-D3(BJ)": 11.36}, {"member": "e⁻ + SePhCl → SeCl⁺ + Ph + 2 e⁻ (X = Cl)", "ωB97M-V": 12.42, "PBE0-D3(BJ)": 12.34, "r²SCAN-D4": 12.15, "B2GP-PLYP-D3(BJ)": 12.43, "CCSD(T)": 12.47}], "agreement": {"margin": 0.05, "all methods": {"on_each_member's_sign": {"agree": 4, "disagree": 0}, "on_each_pair's_order": {"agree": 6, "disagree": 0}}, "PBE0-D3(BJ) against ωB97M-V": {"on_each_member's_sign": {"agree": 4, "disagree": 0}, "on_each_pair's_order": {"agree": 6, "disagree": 0}, "mean_difference": -0.06, "mean_absolute_difference_as_percent_of_the_mean_size": 0.6, "mean_absolute_difference_in_changes_between_members_as_percent_of_their_mean_size": 9.8}, "r²SCAN-D4 against ωB97M-V": {"on_each_member's_sign": {"agree": 4, "disagree": 0}, "on_each_pair's_order": {"agree": 6, "disagree": 0}, "mean_difference": -0.215, "mean_absolute_difference_as_percent_of_the_mean_size": 1.8, "mean_absolute_difference_in_changes_between_members_as_percent_of_their_mean_size": 16.5}, "B2GP-PLYP-D3(BJ) against ωB97M-V": {"on_each_member's_sign": {"agree": 4, "disagree": 0}, "on_each_pair's_order": {"agree": 6, "disagree": 0}, "mean_difference": 0.0275, "mean_absolute_difference_as_percent_of_the_mean_size": 0.2, "mean_absolute_difference_in_changes_between_members_as_percent_of_their_mean_size": 4.3}, "CCSD(T) against ωB97M-V": {"on_each_member's_sign": {"agree": 3, "disagree": 0}, "on_each_pair's_order": {"agree": 3, "disagree": 0}, "mean_difference": 0.05, "mean_absolute_difference_as_percent_of_the_mean_size": 0.4, "mean_absolute_difference_in_changes_between_members_as_percent_of_their_mean_size": 6.3}}}, {"quantity": "the threshold at 0 K of dissociative attachment, with the electron on what remains, in eV", "methods_and_checks": ["A threshold is the least energy that an electron has to bring for the parts at rest, with no barrier or resonance calculated, and a negative one means that the step gives out energy. Single points in PySCF, in a triple-zeta basis with diffuse functions (quadruple zeta for CCSD(T)), on ωB97X-D3(BJ) structures, with a shared spin–orbit shift and, unless the value is vertical, zero-point energy. A member may never have been made. Each ion has the lowest form that any start reached. Other isomers weren't searched for, and may lie lower. Thresholds of attachment aren't checked against measurements."], "members": [{"member": "e⁻ + SeHPh → SeH⁻ + Ph (X = H)", "ωB97M-V": 1.06, "PBE0-D3(BJ)": 1.06, "r²SCAN-D4": 0.9, "B2GP-PLYP-D3(BJ)": 1.13, "CCSD(T)": 1.05}, {"member": "e⁻ + SeMePh → SeMe⁻ + Ph (X = Me)", "ωB97M-V": 1.45, "PBE0-D3(BJ)": 1.48, "r²SCAN-D4": 1.32, "B2GP-PLYP-D3(BJ)": 1.53, "CCSD(T)": 1.46}, {"member": "e⁻ + SePh2 → SePh⁻ + Ph (X = Ph)", "ωB97M-V": 0.87, "PBE0-D3(BJ)": 0.84, "r²SCAN-D4": 0.64, "B2GP-PLYP-D3(BJ)": 0.93}, {"member": "e⁻ + SePhCl → SeCl⁻ + Ph (X = Cl)", "ωB97M-V": 0.7, "PBE0-D3(BJ)": 0.73, "r²SCAN-D4": 0.58, "B2GP-PLYP-D3(BJ)": 0.79, "CCSD(T)": 0.7}], "agreement": {"margin": 0.05, "all methods": {"on_each_member's_sign": {"agree": 4, "disagree": 0}, "on_each_pair's_order": {"agree": 6, "disagree": 0}}, "PBE0-D3(BJ) against ωB97M-V": {"on_each_member's_sign": {"agree": 4, "disagree": 0}, "on_each_pair's_order": {"agree": 6, "disagree": 0}, "mean_difference": 0.0075, "mean_absolute_difference_as_percent_of_the_mean_size": 2.2, "mean_absolute_difference_in_changes_between_members_as_percent_of_their_mean_size": 8.6}, "r²SCAN-D4 against ωB97M-V": {"on_each_member's_sign": {"agree": 4, "disagree": 0}, "on_each_pair's_order": {"agree": 6, "disagree": 0}, "mean_difference": -0.16, "mean_absolute_difference_as_percent_of_the_mean_size": 15.7, "mean_absolute_difference_in_changes_between_members_as_percent_of_their_mean_size": 14.8}, "B2GP-PLYP-D3(BJ) against ωB97M-V": {"on_each_member's_sign": {"agree": 4, "disagree": 0}, "on_each_pair's_order": {"agree": 6, "disagree": 0}, "mean_difference": 0.075, "mean_absolute_difference_as_percent_of_the_mean_size": 7.4, "mean_absolute_difference_in_changes_between_members_as_percent_of_their_mean_size": 4.1}, "CCSD(T) against ωB97M-V": {"on_each_member's_sign": {"agree": 3, "disagree": 0}, "on_each_pair's_order": {"agree": 3, "disagree": 0}, "mean_difference": 0.0, "mean_absolute_difference_as_percent_of_the_mean_size": 0.6, "mean_absolute_difference_in_changes_between_members_as_percent_of_their_mean_size": 2.7}}}]}